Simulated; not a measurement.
{"film": "amorphous In–La oxide (In:La = 5:1)", "defect": "an oxygen vacancy", "series": "Oxygen vacancies in amorphous In–La oxide (In:La = 5:1), from site to site", "method": "Plane-wave PAW DFT in our DFT code, at the one k-point (¼, ¼, ¼) and at the film's own fixed lattice. r²SCAN found the structures, with the middle of a smooth cutoff at 330 eV in the searches and then at 540 eV. HSE06, DD-PBE0 and HISS are single points at those structures, at 510 eV. DD-PBE0 has 1/ε∞ = 0.245 of exact exchange, by the film's calculated ε∞, and HISS is a double range-separated hybrid. An even number of electrons was relaxed without spin, and then tested for a lower magnetic state in r²SCAN, but in the hybrids only at saddles with a narrow gap. \"HSE06, relaxed\" is no single point, but has each structure converged again in HSE06. At each charge DFT relaxed starting structures about the site, and for a full shell that stayed there a learned potential proposed more. The lowest form at the site was taken, which needn't be the lowest in the cell. Where hops were searched, it then settled, step by step, into any lower minimum that it reaches with its electrons kept, either over less than 0.2 eV or, if that minimum is no hop away, by a way no higher than its lowest hop. Values are for the settled form unless they say otherwise. A vacancy lies at that O site of the perfect film which is left over when all O are matched to those by the least movement, so it can move while trapped electrons stay on some of the same metals. An ionised one often settles at another site, and its main level then includes that move. Annealing, which wasn't done, would let an ionised one find lower sites and the glass close up further about it, and so raise its levels. Where no other start held two electrons, some moved metals or an O by 1 to 3 Å to make room for them, and how fast such a form arises is unknown. A formation energy has the Fermi level at the conduction edge, counts O from ½O₂ and H from ½H₂ at rest, and has Kumagai and Oba's correction for a charge's images. A level (q/q′) is the Fermi level at which those charges tie. Levels are counted from the same method's conduction edge in the perfect cell, with its atoms at rest, so a negative one is in the gap and a positive one in the band. That edge is at Γ, from a 2×2×2 mesh. Electrons that spread over more than a quarter of the atoms are the band's, and give no value. Atoms' shares and charges, lengths and harmonic wavenumbers are r²SCAN's. A free energy adds the ideal gas and three modes for each atom that comes or goes, and no other change in the film's vibrations or edges. To see whether the glass itself had relaxed, each full shell's form was undone, with any missing O put back in the best of up to 25 holes. A form one hop away wasn't, and may include such a gain. It's the end of one of the lowest few hops, and others may end lower. A metal counts as bonded to O and to H within 2.65 and 2.45 Å for In and 3.2 and 2.9 Å for La. A bond to O is broken or made if it passes that by 0.15 Å on both sides. Coordinates are in Å from the O, the vacant site, the H or the middle of two H.", "film's_making": "The film is modelled by 6 cubic and periodic cells of 150 atoms, with no surface and no hydrogen of their own. They're fully oxidised (In at +3, La at +3), so no cation dopes them, and they have no carriers. A learned potential cooled each from a melt, at 30 K/ps from 1,900 to 700 K, at no pressure. Its cations began mixed at random, and cells so small can't show whether they would separate. r²SCAN relaxed the cells to zero pressure, though a cube keeps a shear stress, mostly of 1 to 2 GPa, and aged them: it put a vacancy (neutral, and +2) or a proton at each O, or a hydride beside each metal atom, relaxed, undid that and relaxed again, and kept forms that were over 0.04 eV lower with no O–O or metal–metal bond. A wider search can still find lower ones. A sputtered or ALD film isn't made so, and its structure may differ.", "known_errors": "A random sample of defects was repeated, across some tens of amorphous oxides of In or Sn with various other cations. At the same structures, 34 r²SCAN levels differed in VASP by 0.03 eV, and 70 formation energies by 0.05 (root mean squares; 2 and 4% of the gap). From each method's conduction edge, 136 levels lay on average 0.53 eV higher in r²SCAN than in the RPA with G₀W₀'s edge, and 0.38 higher in HSE06 (20 and 14% of G₀W₀'s gap). DD-PBE0's and HISS's differed from the RPA's by 2 and 4% of it (root mean squares), though their gaps are 19 and 23% wider. None of those was a one-electron level, or that of a hydroxyl's own search. The following tests are of the same methods in amorphous In–Ga–Zn oxides, and not in this film. At 34 sites r²SCAN's search was repeated with twice the effort and another seed. Of their 60 forms, 49 kept their energy within 0.05 eV. Seven came out lower, by up to 0.4 eV (about 30% of r²SCAN's gap), and four higher, by up to 0.75. Forms in five compositions were relaxed again in cells eight times as large, in r²SCAN at the lower cutoff and with no new search. Some bare vacancies then gave their electrons to the band, and fell by 0.4 to 1.5 eV (30% of r²SCAN's gap or more), so the small cell can hold forms that a film wouldn't. They were all three neutral ones whose filled level lay within 0.3 eV of the conduction edge, three of 13 from there to 0.7, and seven of nine at +1 within 0.6, but none of 13 deeper forms. With electrons kept at the defect, 39 levels moved by 0.05 eV (root mean square; 4% of that gap), and 81 formation energies by 0.06, but 20 others, in which more than five atoms move over 0.5 Å, by 0.18 (15%). Where the ionised vacancy barely stays at its site, how far it settles depends on the search. ", "lab_check": "Nothing that this method gives for defects in this film has been checked against measurements. Against six measured amorphous oxides with Sn or Mg, HSE06's gaps were on average 31% too narrow, and HISS's and DD-PBE0's 12 and 15% off (root mean squares). What follows is of the same method in oxides of In, Ga and Zn alone. We found no measured thermodynamic level or formation energy of this defect in an amorphous film, so those and their trends with composition are unchecked. In crystalline ZnO, each method makes the vacancy deep, with no stable +1 charge, as is observed. Its filled level's depth there was 32% (1.0 eV) less than its absorption peak's energy in HSE06, which misses our bar of 0.8 eV, and 9 to 11% less in DD-PBE0 and HISS. With no bar set, 53 neutral vacancies' filled levels in amorphous InGaZnO₄ were compared with the mean optical depths of states in two sorts of transistor, which were put down to vacancies only by comparison with DFT. On average HSE06's were 17 and 31% too shallow, DD-PBE0's 36 and 13% too deep, and HISS's within 15%. HSE06's gap of amorphous InGaZnO₄ is 21% under measured ones, and DD-PBE0's and HISS's are 8 to 9% over.", "cell": {"atoms": "In50 La10 O90", "side_Å": 12.79, "film's_density_g/cm³": 6.82}, "site": "cell 2, site 135 (In2La2), an O that was chosen at random, apart from its cell's others", "that_O_in_the_perfect_film": {"its_metals_(and_how_many_O_each_has)": "In at 2.05 Å (4 O), In at 2.10 Å (5 O), La at 2.66 Å (6 O), La at 2.76 Å (7 O)", "Bader_charge_e": -1.29, "electron's_potential_energy_over_the_mean_at_O_eV": -0.32, "atoms_within_3.5_Å_xyz": "O 0.00 0.00 0.00; In -0.80 1.84 -0.42; In 1.30 -0.49 -1.58; La -1.20 -2.35 -0.35; La 1.70 -0.56 2.11; O -0.62 -0.41 -2.90; O 2.85 -0.89 -0.15; O 0.85 -2.79 1.19; O 0.90 -2.60 -1.62; O -0.26 0.31 3.34; O -2.98 -0.13 1.60; O -0.10 3.31 0.78"}, "cell's_gap_eV": {"r²SCAN": 1.58, "HSE06": 2.49, "DD-PBE0": 3.14, "HISS": 3.33, "HSE06, relaxed": 2.54}, "calculated_static_permittivity_in_the_correction": 17.0, "charges": [{"charge": "+2", "starting_structures": "28, of which 10 went to another place or bonding", "has_settled_at_another_O_site": {"its_metals_(and_how_many_O_each_has)": "In at 2.11 Å (6 O), In at 2.21 Å (6 O), In at 2.21 Å (6 O), In at 2.53 Å (6 O)", "Bader_charge_e": -1.31, "electron's_potential_energy_over_the_mean_at_O_eV": 0.36}, "from_the_chosen_site_Å": 6.16, "film's_change": {"furthest_move": "O by 2.95 Å", "move_over_0.5_Å": "8 O and 6 In", "bonds_broken": "13 In–O and 2 La–O", "bonds_made": "7 In–O and 5 La–O"}, "atoms_within_3.5_Å_xyz": "O 0.58 -1.50 0.56; In 1.51 0.16 1.47; In -2.05 1.07 -0.51; O 1.01 2.06 0.73; In 1.30 1.59 -1.40; O -2.30 -0.06 1.31; O -1.89 -0.59 -1.90; In -1.04 -1.65 1.97; O -0.75 2.21 -1.57; O 2.78 0.31 -0.55; O 0.08 -0.05 3.05; O 0.70 -1.70 -2.56; La -1.05 -2.80 -1.31; O -1.84 2.75 0.85; La 2.58 -2.07 -1.13", "formation_energy_eV": {"r²SCAN": 2.77, "HSE06": 2.81, "DD-PBE0": 3.41, "HISS": 3.76, "HSE06, relaxed": 2.9}, "of_which_the_images'_correction_in_r²SCAN_eV": 0.28, "formation_energy_at_the_chosen_site,_before_it_settles_eV": {"r²SCAN": 3.41, "HSE06": 3.47, "DD-PBE0": 4.08, "HISS": 4.43, "HSE06, relaxed": 3.49}}, {"charge": "+1", "starting_structures": "6, of which 1 gave electrons to the conduction band", "trapped_electrons": {"of_the_highest_filled_level": "In with 3 O has 34% (and gains 0.51 e)"}, "film's_change": {"furthest_move": "In by 1.12 Å", "move_over_0.5_Å": "4 In and 8 O", "bonds_broken": "5 In–O and 1 La–O", "bonds_made": "7 In–O"}, "trapped_electrons'_Kohn–Sham_level_eV": {"r²SCAN": -0.5, "HSE06": -0.93, "DD-PBE0": -1.56, "HISS": -1.39, "HSE06, relaxed": -0.96}, "formation_energy_eV": {"r²SCAN": 3.75, "HSE06": 3.77, "DD-PBE0": 4.08, "HISS": 4.47, "HSE06, relaxed": 3.78}, "of_which_the_images'_correction_in_r²SCAN_eV": 0.1}, {"charge": "0", "starting_structures": "32, of which 4 gave electrons to the conduction band", "trapped_electrons": {"of_the_highest_filled_level": "In with 3 O has 21% (and gains 0.68 e), In with 4 O has 13% (and gains 0.45 e)", "closest_of_those_metals": "In–In at 2.86 Å, against 3.34 in the perfect film"}, "film's_change": {"furthest_move": "O by 0.63 Å", "move_over_0.5_Å": "1 O", "bonds_broken": "1 La–O", "bonds_made": "1 In–O"}, "atoms_within_3.5_Å_xyz": "In -0.59 1.71 -0.50; In 1.17 -0.33 -1.48; La -1.30 -2.41 -0.39; O 2.75 -0.82 -0.06; La 1.76 -0.58 2.25; O 0.84 -2.47 -1.58; O 0.80 -2.69 1.22; O -0.70 -0.44 -2.98; O -2.93 -0.18 1.55; O -0.26 0.32 3.32; O -0.12 3.31 0.71; O 1.72 1.80 2.40; O -2.74 2.10 -0.52", "trapped_electrons'_Kohn–Sham_level_eV": {"r²SCAN": -1.34, "HSE06": -1.93, "DD-PBE0": -2.57, "HISS": -2.5, "HSE06, relaxed": -1.96}, "formation_energy_eV": {"r²SCAN": 3.23, "HSE06": 3.03, "DD-PBE0": 3.04, "HISS": 3.43, "HSE06, relaxed": 3.02}}], "level_(+2/0)_from_the_conduction_edge_eV": {"r²SCAN": 0.23, "HSE06": 0.11, "DD-PBE0": -0.18, "HISS": -0.16, "HSE06, relaxed": 0.06}, "stable_charge_at_the_conduction_edge,_before_any_hop": {"r²SCAN": "+2", "HSE06": "+2", "DD-PBE0": "0", "HISS": "0", "HSE06, relaxed": "+2"}, "those_methods_agree_on_it": false, "levels_with_every_charge_at_the_chosen_site_eV": {"(+2/0)": {"r²SCAN": -0.09, "HSE06": -0.22, "DD-PBE0": -0.52, "HISS": -0.5, "HSE06, relaxed": -0.23}, "(+2/+1)": {"r²SCAN": 0.34, "HSE06": 0.3, "DD-PBE0": 0.0, "HISS": 0.04, "HSE06, relaxed": 0.28}, "(+1/0)": {"r²SCAN": -0.52, "HSE06": -0.74, "DD-PBE0": -1.04, "HISS": -1.04, "HSE06, relaxed": -0.75}}, "correlation_energy_U_there,_the_second_electron's_level_less_the_first's_eV": {"r²SCAN": -0.85, "HSE06": -1.04, "DD-PBE0": -1.05, "HISS": -1.08, "HSE06, relaxed": -1.04}, "notes": ["At charge +2, the film doesn't go back once the defect is undone, but in r²SCAN stays 0.12 eV over where it began.", "At charge +1, in r²SCAN, the highest filled level lies over the conduction edge or within 0.6 eV of it, so in a larger cell the band may take its electrons."], "note_on_the_runs": "A run of rough relaxations has up to four, with the time of all and the steps of the longest.", "run_times": ["rough r²SCAN relaxations of a search, in our DFT code, 45 runs (149 to 150 atoms): 69 to 1,505 s each on 4 vCPUs (AMD EPYC, Intel Xeon).", "relaxations with a learned potential, and not DFT, 2 runs (149 atoms): 5 to 6 s each on one shared H100.", "r²SCAN relaxation and single point, in our DFT code, 7 runs (149 to 150 atoms): 214 to 491 s each on 8 vCPUs (AMD EPYC, Intel Xeon).", "single points in HSE06, DD-PBE0, HISS, with the search for lower states, in our DFT code, 4 runs (149 atoms): 41 to 97 s each on one H100.", "HSE06 relaxation and single point, in our DFT code, 4 runs (149 atoms): 22 to 50 s each on one H100.", "the molecule O₂ in each method, in our DFT code (2 atoms): 634 s on 8 vCPUs (Intel Xeon).", "r²SCAN force constants by finite differences, in our DFT code (150 atoms): 403 s on 8 vCPUs (Intel Xeon).", "single points in HSE06, DD-PBE0, HISS, with the search for lower states, in our DFT code (150 atoms): 776 s on 16 vCPUs (AMD EPYC).", "HSE06 relaxation and single point, in our DFT code (150 atoms): 495 s on 16 vCPUs (Intel Xeon).", "single points in r²SCAN, HSE06, DD-PBE0, HISS, with the search for lower states, in our DFT code (150 atoms): 2,173 s on 32 vCPUs (AMD EPYC).", "single points in HSE06, with the search for lower states, in our DFT code (150 atoms): 37 s on one H100."]}